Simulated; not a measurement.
{"formula": "Rb3TeF8", "space_group": "I-42m", "property": "orbital make-up of the electronic states", "method": {"name": "r²SCAN, with Löwdin's projections of the states", "program": "our DFT code", "known_error": "In our tests on 61 crystals, our DFT code and VASP agreed within 0.05 eV on a centre and 1 point on a share nine times in ten, but another choice of orbitals often changes a share by 10 to 60% of itself, and typically moves a centre by 0.1 eV, or by 0.3 for an early metal's d and 0.7 for a metal's p."}, "notes": ["Our DFT code projects the states on free atoms' orbitals, made orthogonal by Löwdin's method, and our own script averages over energy, so counts and shares are approximate.", "A shell's centre is the mean energy of the middle 80% of its filled states, over all its element's atoms, and its marks are the means around their 10% and 90% points. Its count includes its share of the bonds, so a formally empty shell has one too.", "What a shell has below the lowest energy that is counted, as in the 2s bands of N, O and F, is left out, so its count can be short.", "Energies are from the valence-band top, and states are counted down to −12 eV, or −17 for Rb 4p and Te 5s. A shell may have gaps between its marks, so its centre is a mean and needn't be a level. Weight in a distant band can pull a mark far out, and the centre too.", "The shares of the highest filled and the lowest empty state are means over any states that are degenerate with them. Those within 0.3 eV can differ, since a flatter band nearby can outweigh that state.", "The rest of the states lies in shells that aren't named, such as most elements' outer s, or in no orbital, as between the atoms. Most metals' empty p shells aren't projected on, so their neighbours' counts and shares take in part of that weight.", "These states are calculated without spin–orbit coupling, which would split Rb 4p and Te 5p.", "The remaining notes are on the crystal's structure and ground state.", "r²SCAN can choose the wrong magnetic order, or give one to a crystal that really has none."], "caution": "The crystal's structure or ground state is in some doubt; see the notes after the results.", "structure": {"cell": {"a": 6.798, "c": 9.249}, "sites": [["Rb", "2a", 0, 0, 0], ["Rb", "4d", 0, 0.5, 0.25], ["Te", "2b", 0, 0, 0.5], ["F", "8i", 0.1272, 0.1272, 0.3163], ["F", "8i", 0.2064, 0.2064, 0.5644]], "relaxed_in": "r²SCAN", "starting_structure": "a calculated one from the Alexandria database"}, "values": {"filled_shells": {"Rb 4p": {"electrons_per_atom": 6.0, "centre_eV": -9.48, "lower_mark_eV": -10.0, "upper_mark_eV": -9.1}, "Te 5s": {"electrons_per_atom": 1.4, "centre_eV": -9.5, "lower_mark_eV": -11.7, "upper_mark_eV": 0.0}, "Te 5p": {"electrons_per_atom": 1.3, "centre_eV": -6.63, "lower_mark_eV": -6.9, "upper_mark_eV": -6.4}, "F 2p": {"electrons_per_atom": 5.6, "centre_eV": -3.84, "lower_mark_eV": -6.1, "upper_mark_eV": -2.6}}, "shares_within_0.3_eV_of_the_valence_band_top_percent": {"F 2p": 62, "Te 5s": 32, "the rest": 5}, "shares_within_0.3_eV_of_the_conduction_band_bottom_percent": {"F 2p": 62, "Te 5s": 33, "the rest": 5}, "shares_of_the_highest_filled_state_percent": {"F 2p": 63, "Te 5s": 33, "the rest": 4}, "shares_of_the_lowest_empty_state_percent": {"F 2p": 61, "Te 5s": 31, "the rest": 8}}, "ground_state": {"method": "r²SCAN", "program": "our DFT code", "energy_above_hull_meV_per_atom": 45, "magnetic_order": "antiferromagnetic"}, "notes_on_the_results": {"notes": ["The highest energy at which Rb 4p holds most of the states is −9.07 eV, and the next band begins 2.20 eV above that.", "The remaining notes are on the crystal's structure and ground state.", "In r²SCAN, a gap as narrow as this crystal's is often half the real one, or less.", "By the formula's charges, its Te has a partly filled s shell, so in the real crystal those ions may split into two valences, and have no moments. In our tests the lowest forms of BaBiO₃, SrBiO₃ and BiO₂ had two Bi sites and no moments."]}, "run_times": {"this_property": ["Our DFT code, r²SCAN single point with density of states (24 atoms, 100 k-points, 384-point k-mesh for the density of states, spin-polarised): 1.9 min on 16 vCPUs (Intel Xeon)."]}}